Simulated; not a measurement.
{"material": "amorphous Lu₀.₆Y₀.₄O₁.₅ on GaN", "family": "amorphous insulators on GaN and silicon carbide", "design": {"channel": "GaN", "host": "Lu", "guest": "Y", "share": 0.4, "nitrogen": 0}, "what": "one periodic stack of partly crystallised Lu₀.₆Y₀.₄O₁.₅ and GaN(0001), with two interfaces", "formula": "Ga120Lu24Y16H18N120O69", "method": "Quenched from the melt with the learned potential PET-MAD, and partly relaxed in r²SCAN with the channel's inner planes held. The barriers use this stack's line-up, HSE06 edges for the channel, and dielectric-dependent PBE0 edges for the vibrating glass. The channel is two mirrored halves, whose backs are capped with hydrogen and face each other across a gap.", "check_against_measurements": {"summary": "Barriers for holes were compared with 18 photoemission values from three groups, mostly of simple oxides on GaN. A change of insulator within one group's values was 0.63 eV off, against 1.03 eV for predicting no change, but among the metal oxides alone it was hardly better than predicting no change. Barriers for electrons failed the same check (1.6 eV off, no better than no change), and oxynitrides, the interface's own dipole and the other properties are unchecked.", "properties": {"barrier for holes": {"bar": "missed, with an error in a change of 0.63 eV, where 0.5 was allowed and predicting no change gives 1.03", "least_change_taken_as_resolved": "0.65 eV"}}, "failed": {"barrier for electrons": "an error in a change of 1.63 eV, against a bar of 0.50 and 1.60 for predicting no change"}}, "known_limit": "Against 12 measured cases on GaN and SiC, ten of this method's conduction edges were within about 0.8 eV, as often high as low. MgO's was about 3 eV too low, and that of an oxide of Al and Ti 1.5 eV too high. So a change in the barrier for electrons between insulators was no better than predicting none.", "caveats": ["By our own rule, a cell is partly crystallised if its cations' strongest Bragg peak is over half a perfect crystal's. Glassy ones have 0.15 to 0.4 of it, and some lie between.", "The hybrid's gaps of these glasses can miss those of real films by about 2 eV either way. Silica's is 9.9 eV against a measured 8.9 (Afanas'ev and Stesmans, 2000), and MgO's barriers on GaN are 2.3 eV for holes and 0.1 for electrons, against a measured 1.2 and 2.8 (Supardan and colleagues, 2019)."], "caution": "Some of these results are doubtful; see the notes after them.", "quench_ps": 13.8, "partly_crystallised": true, "strongest_bragg_peak_of_the_cations": 0.53, "barriers_ev": {"electrons": 1.257, "holes": 1.274}, "r2scan_gap_at_one_k_point_ev": 2.346, "largest_force_left_ev_angstrom": 0.059, "structure_from_learned_potential": {"lattice_angstrom": [[9.567, 5.524, 0.0], [-9.567, 5.524, 0.0], [0.0, 0.0, 45.243]], "sites_fractional": [["Ga", 0.0041, 0.5063, 0.6204], ["Ga", 0.1697, 0.8419, 0.6175], ["Ga", 0.0011, 0.0029, 0.6209], ["Ga", 0.1698, 0.3359, 0.6192], ["Ga", 0.3388, 0.673, 0.6162], ["Ga", 0.3356, 0.1719, 0.6202], ["Ga", 0.5027, 0.5078, 0.6209], ["Ga", 0.6701, 0.8397, 0.6201], ["Ga", 0.5043, 0.0085, 0.6204], ["Ga", 0.6693, 0.3384, 0.6218], ["Ga", 0.8356, 0.6719, 0.6205], ["Ga", 0.8353, 0.1739, 0.6219], ["N", 0.1692, 0.6726, 0.6051], ["N", 0.3389, 0.008, 0.6055], ["N", 0.1682, 0.1684, 0.606], ["N", 0.3358, 0.5021, 0.6049], ["N", 0.5063, 0.8432, 0.6054], ["N", 0.5026, 0.3391, 0.6068], ["N", 0.6698, 0.6729, 0.6062], ["N", 0.836, 0.007, 0.6066], ["N", 0.6701, 0.1734, 0.6064], ["N", 0.8359, 0.5042, 0.6069], ["N", 0.9994, 0.8377, 0.6053], ["N", 0.0024, 0.3384, 0.6067], ["Ga", 0.1662, 0.6669, 0.5622], ["Ga", 0.3347, 0.0015, 0.5625], ["Ga", 0.1668, 0.1663, 0.5628], ["Ga", 0.3339, 0.4994, 0.5622], ["Ga", 0.5018, 0.8356, 0.5624], ["Ga", 0.5006, 0.3341, 0.5634], ["Ga", 0.667, 0.6674, 0.563], ["Ga", 0.8338, 0.0012, 0.5633], ["Ga", 0.6674, 0.1677, 0.5633], ["Ga", 0.8333, 0.5003, 0.5633], ["Ga", 0.9991, 0.8339, 0.5625], ["Ga", 0.9998, 0.3336, 0.5632], ["N", 0.0, 0.5, 0.5486], ["N", 0.1667, 0.8333, 0.5486], ["N", 0.0, 0.0, 0.5486], ["N", 0.1667, 0.3333, 0.5486], ["N", 0.3333, 0.6667, 0.5486], ["N", 0.3333, 0.1667, 0.5486], ["N", 0.5, 0.5, 0.5486], ["N", 0.6667, 0.8333, 0.5486], ["N", 0.5, 0.0, 0.5486], ["N", 0.6667, 0.3333, 0.5486], ["N", 0.8333, 0.6667, 0.5486], ["N", 0.8333, 0.1667, 0.5486], ["Ga", 0.0, 0.5, 0.5053], ["Ga", 0.1667, 0.8333, 0.5053], ["Ga", 0.0, 0.0, 0.5053], ["Ga", 0.1667, 0.3333, 0.5053], ["Ga", 0.3333, 0.6667, 0.5053], ["Ga", 0.3333, 0.1667, 0.5053], ["Ga", 0.5, 0.5, 0.5053], ["Ga", 0.6667, 0.8333, 0.5053], ["Ga", 0.5, 0.0, 0.5053], ["Ga", 0.6667, 0.3333, 0.5053], ["Ga", 0.8333, 0.6667, 0.5053], ["Ga", 0.8333, 0.1667, 0.5053], ["N", 0.1667, 0.6667, 0.4912], ["N", 0.3333, 1.0, 0.4912], ["N", 0.1667, 0.1667, 0.4912], ["N", 0.3333, 0.5, 0.4912], ["N", 0.5, 0.8333, 0.4912], ["N", 0.5, 0.3333, 0.4912], ["N", 0.6667, 0.6667, 0.4912], ["N", 0.8333, 1.0, 0.4912], ["N", 0.6667, 0.1667, 0.4912], ["N", 0.8333, 0.5, 0.4912], ["N", 0.0, 0.8333, 0.4912], ["N", 1.0, 0.3333, 0.4912], ["Ga", 0.1667, 0.6667, 0.4479], ["Ga", 0.3333, 1.0, 0.4479], ["Ga", 0.1667, 0.1667, 0.4479], ["Ga", 0.3333, 0.5, 0.4479], ["Ga", 0.5, 0.8333, 0.4479], ["Ga", 0.5, 0.3333, 0.4479], ["Ga", 0.6667, 0.6667, 0.4479], ["Ga", 0.8333, 1.0, 0.4479], ["Ga", 0.6667, 0.1667, 0.4479], ["Ga", 0.8333, 0.5, 0.4479], ["Ga", 0.0, 0.8333, 0.4479], ["Ga", 1.0, 0.3333, 0.4479], ["N", 0.0, 0.5, 0.4338], ["N", 0.1667, 0.8333, 0.4338], ["N", 0.0, 0.0, 0.4338], ["N", 0.1667, 0.3333, 0.4338], ["N", 0.3333, 0.6667, 0.4338], ["N", 0.3333, 0.1667, 0.4338], ["N", 0.5, 0.5, 0.4338], ["N", 0.6667, 0.8333, 0.4338], ["N", 0.5, 0.0, 0.4338], ["N", 0.6667, 0.3333, 0.4338], ["N", 0.8333, 0.6667, 0.4338], ["N", 0.8333, 0.1667, 0.4338], ["Ga", 0.0, 0.5, 0.3905], ["Ga", 0.1667, 0.8333, 0.3905], ["Ga", 0.0, 0.0, 0.3905], ["Ga", 0.1667, 0.3333, 0.3905], ["Ga", 0.3333, 0.6667, 0.3905], ["Ga", 0.3333, 0.1667, 0.3905], ["Ga", 0.5, 0.5, 0.3905], ["Ga", 0.6667, 0.8333, 0.3905], ["Ga", 0.5, 0.0, 0.3905], ["Ga", 0.6667, 0.3333, 0.3905], ["Ga", 0.8333, 0.6667, 0.3905], ["Ga", 0.8333, 0.1667, 0.3905], ["N", 0.1667, 0.6667, 0.3764], ["N", 0.3333, 1.0, 0.3764], ["N", 0.1667, 0.1667, 0.3764], ["N", 0.3333, 0.5, 0.3764], ["N", 0.5, 0.8333, 0.3764], ["N", 0.5, 0.3333, 0.3764], ["N", 0.6667, 0.6667, 0.3764], ["N", 0.8333, 1.0, 0.3764], ["N", 0.6667, 0.1667, 0.3764], ["N", 0.8333, 0.5, 0.3764], ["N", 0.0, 0.8333, 0.3764], ["N", 1.0, 0.3333, 0.3764], ["H", 0.3333, 1.0, 0.3538], ["H", 0.1667, 0.1667, 0.3538], ["H", 0.3333, 0.5, 0.3538], ["H", 0.5, 0.8333, 0.3538], ["H", 0.6667, 0.6667, 0.3538], ["H", 0.6667, 0.1667, 0.3538], ["H", 0.8333, 0.5, 0.3538], ["H", 0.0, 0.8333, 0.3538], ["H", 1.0, 0.3333, 0.3538], ["Ga", 0.9949, 0.5008, 0.0001], ["Ga", 0.1627, 0.8282, 0.9999], ["Ga", 0.0011, 0.9977, 0.0102], ["Ga", 0.1634, 0.3363, 0.9998], ["Ga", 0.3335, 0.6657, 0.9984], ["Ga", 0.3327, 0.1638, 0.9988], ["Ga", 0.4914, 0.4933, 0.9995], ["Ga", 0.6702, 0.8289, 0.001], ["Ga", 0.5073, 0.9974, 0.9984], ["Ga", 0.666, 0.3304, 0.9982], ["Ga", 0.8224, 0.6575, 0.9999], ["Ga", 0.8396, 0.1655, 0.0009], ["N", 0.1671, 0.6658, 0.0141], ["N", 0.3355, 0.9965, 0.0124], ["N", 0.1677, 0.1681, 0.0143], ["N", 0.33, 0.4996, 0.0145], ["N", 0.5022, 0.8311, 0.0135], ["N", 0.4978, 0.3279, 0.0136], ["N", 0.6592, 0.6588, 0.0149], ["N", 0.8337, 0.9973, 0.0163], ["N", 0.6693, 0.1646, 0.0132], ["N", 0.8278, 0.4957, 0.0149], ["N", 0.9947, 0.8263, 0.0147], ["N", 0.9987, 0.3354, 0.0148], ["Ga", 0.1673, 0.666, 0.057], ["Ga", 0.3344, 0.9998, 0.0564], ["Ga", 0.1699, 0.17, 0.0583], ["Ga", 0.3337, 0.5009, 0.0572], ["Ga", 0.4996, 0.8329, 0.0569], ["Ga", 0.5007, 0.3332, 0.0567], ["Ga", 0.6654, 0.6651, 0.0575], ["Ga", 0.8311, 0.9998, 0.0592], ["Ga", 0.6666, 0.1668, 0.0567], ["Ga", 0.8323, 0.4986, 0.0574], ["Ga", 0.9992, 0.8295, 0.0586], ["Ga", 0.0001, 0.3342, 0.0575], ["N", 0.0, 0.5, 0.0716], ["N", 0.1667, 0.8333, 0.0716], ["N", 0.0, 0.0, 0.0716], ["N", 0.1667, 0.3333, 0.0716], ["N", 0.3333, 0.6667, 0.0716], ["N", 0.3333, 0.1667, 0.0716], ["N", 0.5, 0.5, 0.0716], ["N", 0.6667, 0.8333, 0.0716], ["N", 0.5, 0.0, 0.0716], ["N", 0.6667, 0.3333, 0.0716], ["N", 0.8333, 0.6667, 0.0716], ["N", 0.8333, 0.1667, 0.0716], ["Ga", 0.0, 0.5, 0.1148], ["Ga", 0.1667, 0.8333, 0.1148], ["Ga", 0.0, 0.0, 0.1148], ["Ga", 0.1667, 0.3333, 0.1148], ["Ga", 0.3333, 0.6667, 0.1148], ["Ga", 0.3333, 0.1667, 0.1148], ["Ga", 0.5, 0.5, 0.1148], ["Ga", 0.6667, 0.8333, 0.1148], ["Ga", 0.5, 0.0, 0.1148], ["Ga", 0.6667, 0.3333, 0.1148], ["Ga", 0.8333, 0.6667, 0.1148], ["Ga", 0.8333, 0.1667, 0.1148], ["N", 0.1667, 0.6667, 0.129], ["N", 0.3333, 1.0, 0.129], ["N", 0.1667, 0.1667, 0.129], ["N", 0.3333, 0.5, 0.129], ["N", 0.5, 0.8333, 0.129], ["N", 0.5, 0.3333, 0.129], ["N", 0.6667, 0.6667, 0.129], ["N", 0.8333, 1.0, 0.129], ["N", 0.6667, 0.1667, 0.129], ["N", 0.8333, 0.5, 0.129], ["N", 0.0, 0.8333, 0.129], ["N", 1.0, 0.3333, 0.129], ["Ga", 0.1667, 0.6667, 0.1722], ["Ga", 0.3333, 1.0, 0.1722], ["Ga", 0.1667, 0.1667, 0.1722], ["Ga", 0.3333, 0.5, 0.1722], ["Ga", 0.5, 0.8333, 0.1722], ["Ga", 0.5, 0.3333, 0.1722], ["Ga", 0.6667, 0.6667, 0.1722], ["Ga", 0.8333, 1.0, 0.1722], ["Ga", 0.6667, 0.1667, 0.1722], ["Ga", 0.8333, 0.5, 0.1722], ["Ga", 0.0, 0.8333, 0.1722], ["Ga", 1.0, 0.3333, 0.1722], ["N", 0.0, 0.5, 0.1864], ["N", 0.1667, 0.8333, 0.1864], ["N", 0.0, 0.0, 0.1864], ["N", 0.1667, 0.3333, 0.1864], ["N", 0.3333, 0.6667, 0.1864], ["N", 0.3333, 0.1667, 0.1864], ["N", 0.5, 0.5, 0.1864], ["N", 0.6667, 0.8333, 0.1864], ["N", 0.5, 0.0, 0.1864], ["N", 0.6667, 0.3333, 0.1864], ["N", 0.8333, 0.6667, 0.1864], ["N", 0.8333, 0.1667, 0.1864], ["Ga", 0.0, 0.5, 0.2296], ["Ga", 0.1667, 0.8333, 0.2296], ["Ga", 0.0, 0.0, 0.2296], ["Ga", 0.1667, 0.3333, 0.2296], ["Ga", 0.3333, 0.6667, 0.2296], ["Ga", 0.3333, 0.1667, 0.2296], ["Ga", 0.5, 0.5, 0.2296], ["Ga", 0.6667, 0.8333, 0.2296], ["Ga", 0.5, 0.0, 0.2296], ["Ga", 0.6667, 0.3333, 0.2296], ["Ga", 0.8333, 0.6667, 0.2296], ["Ga", 0.8333, 0.1667, 0.2296], ["N", 0.1667, 0.6667, 0.2438], ["N", 0.3333, 1.0, 0.2438], ["N", 0.1667, 0.1667, 0.2438], ["N", 0.3333, 0.5, 0.2438], ["N", 0.5, 0.8333, 0.2438], ["N", 0.5, 0.3333, 0.2438], ["N", 0.6667, 0.6667, 0.2438], ["N", 0.8333, 1.0, 0.2438], ["N", 0.6667, 0.1667, 0.2438], ["N", 0.8333, 0.5, 0.2438], ["N", 0.0, 0.8333, 0.2438], ["N", 1.0, 0.3333, 0.2438], ["H", 0.3333, 1.0, 0.2663], ["H", 0.1667, 0.1667, 0.2663], ["H", 0.3333, 0.5, 0.2663], ["H", 0.5, 0.8333, 0.2663], ["H", 0.6667, 0.6667, 0.2663], ["H", 0.6667, 0.1667, 0.2663], ["H", 0.8333, 0.5, 0.2663], ["H", 0.0, 0.8333, 0.2663], ["H", 1.0, 0.3333, 0.2663], ["O", 0.8908, 0.7483, 0.7807], ["O", 0.8333, 0.1625, 0.8478], ["Lu", 0.3351, 0.1781, 0.7482], ["Lu", 0.3262, 0.9981, 0.687], ["O", 0.2053, 0.5248, 0.7296], ["Lu", 0.471, 0.8035, 0.8101], ["O", 0.3405, 0.6755, 0.9574], ["Y", 0.0245, 0.328, 0.7467], ["O", 0.6079, 0.7815, 0.8451], ["O", 0.5629, 0.6777, 0.7833], ["O", 0.4398, 0.3434, 0.7795], ["Y", 0.6879, 0.6825, 0.6904], ["O", 0.8128, 0.8618, 0.7229], ["O", 0.7343, 0.9865, 0.9105], ["O", 0.9283, 0.2713, 0.79], ["O", 0.9912, 0.5261, 0.9605], ["O", 0.5216, 0.5221, 0.6614], ["O", 0.1797, 0.3396, 0.6602], ["O", 0.9381, 0.463, 0.8395], ["Lu", 0.9501, 0.1088, 0.8122], ["O", 0.9101, 0.9347, 0.8428], ["O", 0.2295, 0.4348, 0.8968], ["O", 0.1192, 0.6588, 0.905], ["O", 0.5002, 0.0117, 0.662], ["O", 0.1135, 0.2925, 0.8365], ["Lu", 0.841, 0.0224, 0.6876], ["O", 0.157, 0.3446, 0.9599], ["Lu", 0.6341, 0.8641, 0.7483], ["Lu", 0.0269, 0.2625, 0.8796], ["Y", 0.4166, 0.5851, 0.8696], ["O", 0.2858, 0.9806, 0.8909], ["O", 0.7626, 0.6274, 0.8354], ["O", 0.2966, 0.6595, 0.8373], ["Lu", 0.8028, 0.3904, 0.8765], ["O", 0.863, 0.3709, 0.7272], ["O", 0.4833, 0.1711, 0.717], ["O", 0.0305, 0.5317, 0.6616], ["Lu", 0.6269, 0.4787, 0.934], ["Lu", 0.754, 0.7877, 0.8089], ["O", 0.7926, 0.5516, 0.8994], ["O", 0.2255, 0.4167, 0.7809], ["Y", 0.4061, 0.515, 0.7509], ["Y", 0.6377, 0.9901, 0.8684], ["O", 0.6738, 0.8468, 0.662], ["Lu", 0.0251, 0.7001, 0.682], ["Lu", 0.7254, 0.1847, 0.9348], ["O", 0.3608, 0.6746, 0.656], ["O", 0.5804, 0.6494, 0.9052], ["Lu", 0.5359, 0.7925, 0.9328], ["Y", 0.2831, 0.2979, 0.9302], ["Lu", 0.0956, 0.9754, 0.8687], ["Y", 0.1425, 0.5099, 0.9337], ["Y", 0.1152, 0.4734, 0.8136], ["Y", 0.5078, 0.355, 0.6879], ["Lu", 0.2727, 0.2802, 0.8122], ["Lu", 0.1615, 0.176, 0.6875], ["Lu", 0.8316, 0.5306, 0.747], ["O", 0.2605, 0.1328, 0.8436], ["Y", 0.7679, 0.7269, 0.8779], ["O", 0.8478, 0.682, 0.6617], ["Lu", 0.9961, 0.9125, 0.7478], ["O", 0.8268, 0.1778, 0.6628], ["O", 0.8611, 0.1465, 0.9616], ["O", 0.1813, 0.0195, 0.7191], ["O", 0.7725, 0.9653, 0.7859], ["O", 0.7587, 0.4336, 0.7887], ["O", 0.6633, 0.3335, 0.6626], ["O", 0.8002, 0.6401, 0.9602], ["O", 0.4355, 0.441, 0.8396], ["O", 0.7066, 0.8399, 0.9616], ["O", 0.6247, 0.1709, 0.8921], ["Lu", 0.4906, 0.8346, 0.6847], ["O", 0.6638, 0.3204, 0.9571], ["O", 0.547, 0.0112, 0.8257], ["O", 0.9441, 0.8471, 0.9073], ["O", 0.1223, 0.0998, 0.7794], ["O", 0.6313, 0.3172, 0.8417], ["O", 0.4632, 0.3276, 0.9045], ["O", 0.5127, 0.6933, 0.7172], ["O", 0.0856, 0.795, 0.8467], ["O", 0.9172, 0.3341, 0.907], ["O", 0.9989, 0.0185, 0.6615], ["Y", 0.7369, 0.2365, 0.8121], ["O", 0.3328, 0.1744, 0.6621], ["Lu", 0.2163, 0.7117, 0.7461], ["Y", 0.4475, 0.1932, 0.8699], ["O", 0.0732, 0.6036, 0.7822], ["O", 0.0796, 0.1335, 0.9042], ["O", 0.2819, 0.7907, 0.7024], ["O", 0.658, 0.0055, 0.7135], ["Lu", 0.9528, 0.6463, 0.815], ["Lu", 0.6014, 0.4517, 0.8129], ["Lu", 0.9721, 0.6835, 0.9321], ["O", 0.331, 0.3263, 0.7201], ["O", 0.6612, 0.5131, 0.7211], ["O", 0.524, 0.9962, 0.9562], ["O", 0.4618, 0.4631, 0.9598], ["O", 0.4185, 0.8168, 0.7657], ["Lu", 0.2421, 0.777, 0.8712], ["O", 0.1436, 0.8361, 0.9596], ["Y", 0.7025, 0.2152, 0.6957], ["O", 0.1658, 0.8665, 0.6574], ["Y", 0.2018, 0.5206, 0.6814], ["Y", 0.896, 0.9922, 0.9358], ["Y", 0.3309, 0.9814, 0.9375], ["O", 0.0143, 0.7197, 0.729], ["O", 0.3039, 0.142, 0.9584], ["O", 0.0046, 0.1655, 0.7176], ["O", 0.4384, 0.8099, 0.8917]]}, "structure_after_r2scan": {"lattice_angstrom": [[9.567, 5.524, 0.0], [-9.567, 5.524, 0.0], [0.0, 0.0, 45.243]], "sites_fractional": [["Ga", 0.0035, 0.5051, 0.6202], ["Ga", 0.1693, 0.8403, 0.6175], ["Ga", 0.0016, 0.0019, 0.621], ["Ga", 0.1704, 0.3349, 0.6189], ["Ga", 0.3376, 0.6705, 0.6167], ["Ga", 0.3357, 0.1704, 0.62], ["Ga", 0.5037, 0.5075, 0.6207], ["Ga", 0.6704, 0.8378, 0.6204], ["Ga", 0.5041, 0.0059, 0.6205], ["Ga", 0.6699, 0.3363, 0.6211], ["Ga", 0.8357, 0.6711, 0.6205], ["Ga", 0.8351, 0.1715, 0.6215], ["N", 0.1691, 0.6714, 0.6051], ["N", 0.3388, 0.0063, 0.6055], ["N", 0.1684, 0.1672, 0.6059], ["N", 0.3365, 0.5015, 0.6049], ["N", 0.5057, 0.8402, 0.6057], ["N", 0.503, 0.3382, 0.6068], ["N", 0.6704, 0.6721, 0.606], ["N", 0.8362, 0.0051, 0.6066], ["N", 0.6697, 0.1708, 0.6061], ["N", 0.836, 0.5036, 0.6067], ["N", 0.9998, 0.8369, 0.6053], ["N", 0.0026, 0.3373, 0.6067], ["Ga", 0.1664, 0.6669, 0.5623], ["Ga", 0.3348, 0.0014, 0.5626], ["Ga", 0.1667, 0.1661, 0.5628], ["Ga", 0.3341, 0.4995, 0.5623], ["Ga", 0.5017, 0.8352, 0.5626], ["Ga", 0.5006, 0.3341, 0.5634], ["Ga", 0.6672, 0.6675, 0.563], ["Ga", 0.8338, 0.0009, 0.5634], ["Ga", 0.6672, 0.1673, 0.5632], ["Ga", 0.8335, 0.5004, 0.5633], ["Ga", 0.9991, 0.8339, 0.5626], ["Ga", 0.9998, 0.3336, 0.5632], ["N", 0.0, 0.5, 0.5486], ["N", 0.1667, 0.8333, 0.5486], ["N", 0.0, 0.0, 0.5486], ["N", 0.1667, 0.3333, 0.5486], ["N", 0.3333, 0.6667, 0.5486], ["N", 0.3333, 0.1667, 0.5486], ["N", 0.5, 0.5, 0.5486], ["N", 0.6667, 0.8333, 0.5486], ["N", 0.5, 0.0, 0.5486], ["N", 0.6667, 0.3333, 0.5486], ["N", 0.8333, 0.6667, 0.5486], ["N", 0.8333, 0.1667, 0.5486], ["Ga", 0.0, 0.5, 0.5053], ["Ga", 0.1667, 0.8333, 0.5053], ["Ga", 0.0, 0.0, 0.5053], ["Ga", 0.1667, 0.3333, 0.5053], ["Ga", 0.3333, 0.6667, 0.5053], ["Ga", 0.3333, 0.1667, 0.5053], ["Ga", 0.5, 0.5, 0.5053], ["Ga", 0.6667, 0.8333, 0.5053], ["Ga", 0.5, 0.0, 0.5053], ["Ga", 0.6667, 0.3333, 0.5053], ["Ga", 0.8333, 0.6667, 0.5053], ["Ga", 0.8333, 0.1667, 0.5053], ["N", 0.1667, 0.6667, 0.4912], ["N", 0.3333, 1.0, 0.4912], ["N", 0.1667, 0.1667, 0.4912], ["N", 0.3333, 0.5, 0.4912], ["N", 0.5, 0.8333, 0.4912], ["N", 0.5, 0.3333, 0.4912], ["N", 0.6667, 0.6667, 0.4912], ["N", 0.8333, 1.0, 0.4912], ["N", 0.6667, 0.1667, 0.4912], ["N", 0.8333, 0.5, 0.4912], ["N", 0.0, 0.8333, 0.4912], ["N", 1.0, 0.3333, 0.4912], ["Ga", 0.1667, 0.6667, 0.4479], ["Ga", 0.3333, 1.0, 0.4479], ["Ga", 0.1667, 0.1667, 0.4479], ["Ga", 0.3333, 0.5, 0.4479], ["Ga", 0.5, 0.8333, 0.4479], ["Ga", 0.5, 0.3333, 0.4479], ["Ga", 0.6667, 0.6667, 0.4479], ["Ga", 0.8333, 1.0, 0.4479], ["Ga", 0.6667, 0.1667, 0.4479], ["Ga", 0.8333, 0.5, 0.4479], ["Ga", 0.0, 0.8333, 0.4479], ["Ga", 1.0, 0.3333, 0.4479], ["N", 0.0, 0.5, 0.4338], ["N", 0.1667, 0.8333, 0.4338], ["N", 0.0, 0.0, 0.4338], ["N", 0.1667, 0.3333, 0.4338], ["N", 0.3333, 0.6667, 0.4338], ["N", 0.3333, 0.1667, 0.4338], ["N", 0.5, 0.5, 0.4338], ["N", 0.6667, 0.8333, 0.4338], ["N", 0.5, 0.0, 0.4338], ["N", 0.6667, 0.3333, 0.4338], ["N", 0.8333, 0.6667, 0.4338], ["N", 0.8333, 0.1667, 0.4338], ["Ga", 0.0, 0.5, 0.3905], ["Ga", 0.1667, 0.8333, 0.3905], ["Ga", 0.0, 0.0, 0.3905], ["Ga", 0.1667, 0.3333, 0.3905], ["Ga", 0.3333, 0.6667, 0.3905], ["Ga", 0.3333, 0.1667, 0.3905], ["Ga", 0.5, 0.5, 0.3905], ["Ga", 0.6667, 0.8333, 0.3905], ["Ga", 0.5, 0.0, 0.3905], ["Ga", 0.6667, 0.3333, 0.3905], ["Ga", 0.8333, 0.6667, 0.3905], ["Ga", 0.8333, 0.1667, 0.3905], ["N", 0.1667, 0.6667, 0.3764], ["N", 0.3333, 1.0, 0.3764], ["N", 0.1667, 0.1667, 0.3764], ["N", 0.3333, 0.5, 0.3764], ["N", 0.5, 0.8333, 0.3764], ["N", 0.5, 0.3333, 0.3764], ["N", 0.6667, 0.6667, 0.3764], ["N", 0.8333, 1.0, 0.3764], ["N", 0.6667, 0.1667, 0.3764], ["N", 0.8333, 0.5, 0.3764], ["N", 0.0, 0.8333, 0.3764], ["N", 1.0, 0.3333, 0.3764], ["H", 0.3333, 1.0, 0.3538], ["H", 0.1667, 0.1667, 0.3538], ["H", 0.3333, 0.5, 0.3538], ["H", 0.5, 0.8333, 0.3538], ["H", 0.6667, 0.6667, 0.3538], ["H", 0.6667, 0.1667, 0.3538], ["H", 0.8333, 0.5, 0.3538], ["H", 0.0, 0.8333, 0.3538], ["H", 1.0, 0.3333, 0.3538], ["Ga", 0.993, 0.4996, 1.0], ["Ga", 0.1615, 0.8272, 0.999], ["Ga", 0.0, 0.9972, 0.0101], ["Ga", 0.1618, 0.3352, 0.9998], ["Ga", 0.3308, 0.6635, 0.9984], ["Ga", 0.3304, 0.1632, 0.999], ["Ga", 0.4896, 0.4922, 0.9991], ["Ga", 0.6677, 0.8271, 0.001], ["Ga", 0.5047, 0.9953, 0.9983], ["Ga", 0.6641, 0.3286, 0.9982], ["Ga", 0.8197, 0.6552, 0.9994], ["Ga", 0.8378, 0.1638, 0.0007], ["N", 0.1652, 0.665, 0.0139], ["N", 0.3335, 0.9954, 0.0123], ["N", 0.1663, 0.1676, 0.0146], ["N", 0.3286, 0.4983, 0.0145], ["N", 0.4999, 0.8293, 0.0135], ["N", 0.4967, 0.3273, 0.0135], ["N", 0.6577, 0.6574, 0.0148], ["N", 0.8319, 0.9956, 0.0162], ["N", 0.6675, 0.1629, 0.0132], ["N", 0.826, 0.4943, 0.0148], ["N", 0.9935, 0.8253, 0.014], ["N", 0.9968, 0.3341, 0.0147], ["Ga", 0.167, 0.666, 0.0568], ["Ga", 0.3341, 0.9995, 0.0562], ["Ga", 0.1698, 0.1702, 0.0583], ["Ga", 0.3335, 0.5008, 0.0571], ["Ga", 0.4992, 0.8326, 0.0568], ["Ga", 0.5006, 0.3333, 0.0566], ["Ga", 0.6651, 0.6647, 0.0573], ["Ga", 0.8308, 0.9996, 0.059], ["Ga", 0.6663, 0.1667, 0.0566], ["Ga", 0.832, 0.4985, 0.0572], ["Ga", 0.9991, 0.8291, 0.0581], ["Ga", 0.9999, 0.3342, 0.0573], ["N", 0.0, 0.5, 0.0716], ["N", 0.1667, 0.8333, 0.0716], ["N", 0.0, 0.0, 0.0716], ["N", 0.1667, 0.3333, 0.0716], ["N", 0.3333, 0.6667, 0.0716], ["N", 0.3333, 0.1667, 0.0716], ["N", 0.5, 0.5, 0.0716], ["N", 0.6667, 0.8333, 0.0716], ["N", 0.5, 0.0, 0.0716], ["N", 0.6667, 0.3333, 0.0716], ["N", 0.8333, 0.6667, 0.0716], ["N", 0.8333, 0.1667, 0.0716], ["Ga", 0.0, 0.5, 0.1148], ["Ga", 0.1667, 0.8333, 0.1148], ["Ga", 0.0, 0.0, 0.1148], ["Ga", 0.1667, 0.3333, 0.1148], ["Ga", 0.3333, 0.6667, 0.1148], ["Ga", 0.3333, 0.1667, 0.1148], ["Ga", 0.5, 0.5, 0.1148], ["Ga", 0.6667, 0.8333, 0.1148], ["Ga", 0.5, 0.0, 0.1148], ["Ga", 0.6667, 0.3333, 0.1148], ["Ga", 0.8333, 0.6667, 0.1148], ["Ga", 0.8333, 0.1667, 0.1148], ["N", 0.1667, 0.6667, 0.129], ["N", 0.3333, 1.0, 0.129], ["N", 0.1667, 0.1667, 0.129], ["N", 0.3333, 0.5, 0.129], ["N", 0.5, 0.8333, 0.129], ["N", 0.5, 0.3333, 0.129], ["N", 0.6667, 0.6667, 0.129], ["N", 0.8333, 1.0, 0.129], ["N", 0.6667, 0.1667, 0.129], ["N", 0.8333, 0.5, 0.129], ["N", 0.0, 0.8333, 0.129], ["N", 1.0, 0.3333, 0.129], ["Ga", 0.1667, 0.6667, 0.1722], ["Ga", 0.3333, 1.0, 0.1722], ["Ga", 0.1667, 0.1667, 0.1722], ["Ga", 0.3333, 0.5, 0.1722], ["Ga", 0.5, 0.8333, 0.1722], ["Ga", 0.5, 0.3333, 0.1722], ["Ga", 0.6667, 0.6667, 0.1722], ["Ga", 0.8333, 1.0, 0.1722], ["Ga", 0.6667, 0.1667, 0.1722], ["Ga", 0.8333, 0.5, 0.1722], ["Ga", 0.0, 0.8333, 0.1722], ["Ga", 1.0, 0.3333, 0.1722], ["N", 0.0, 0.5, 0.1864], ["N", 0.1667, 0.8333, 0.1864], ["N", 0.0, 0.0, 0.1864], ["N", 0.1667, 0.3333, 0.1864], ["N", 0.3333, 0.6667, 0.1864], ["N", 0.3333, 0.1667, 0.1864], ["N", 0.5, 0.5, 0.1864], ["N", 0.6667, 0.8333, 0.1864], ["N", 0.5, 0.0, 0.1864], ["N", 0.6667, 0.3333, 0.1864], ["N", 0.8333, 0.6667, 0.1864], ["N", 0.8333, 0.1667, 0.1864], ["Ga", 0.0, 0.5, 0.2296], ["Ga", 0.1667, 0.8333, 0.2296], ["Ga", 0.0, 0.0, 0.2296], ["Ga", 0.1667, 0.3333, 0.2296], ["Ga", 0.3333, 0.6667, 0.2296], ["Ga", 0.3333, 0.1667, 0.2296], ["Ga", 0.5, 0.5, 0.2296], ["Ga", 0.6667, 0.8333, 0.2296], ["Ga", 0.5, 0.0, 0.2296], ["Ga", 0.6667, 0.3333, 0.2296], ["Ga", 0.8333, 0.6667, 0.2296], ["Ga", 0.8333, 0.1667, 0.2296], ["N", 0.1667, 0.6667, 0.2438], ["N", 0.3333, 1.0, 0.2438], ["N", 0.1667, 0.1667, 0.2438], ["N", 0.3333, 0.5, 0.2438], ["N", 0.5, 0.8333, 0.2438], ["N", 0.5, 0.3333, 0.2438], ["N", 0.6667, 0.6667, 0.2438], ["N", 0.8333, 1.0, 0.2438], ["N", 0.6667, 0.1667, 0.2438], ["N", 0.8333, 0.5, 0.2438], ["N", 0.0, 0.8333, 0.2438], ["N", 1.0, 0.3333, 0.2438], ["H", 0.3333, 1.0, 0.2663], ["H", 0.1667, 0.1667, 0.2663], ["H", 0.3333, 0.5, 0.2663], ["H", 0.5, 0.8333, 0.2663], ["H", 0.6667, 0.6667, 0.2663], ["H", 0.6667, 0.1667, 0.2663], ["H", 0.8333, 0.5, 0.2663], ["H", 0.0, 0.8333, 0.2663], ["H", 1.0, 0.3333, 0.2663], ["O", 0.8845, 0.7419, 0.7811], ["O", 0.8176, 0.1597, 0.8488], ["Lu", 0.353, 0.1802, 0.7459], ["Lu", 0.3264, 0.9936, 0.6867], ["O", 0.2013, 0.5196, 0.73], ["Lu", 0.4684, 0.8002, 0.8107], ["O", 0.3338, 0.6669, 0.9575], ["Y", 0.0212, 0.3205, 0.748], ["O", 0.596, 0.7685, 0.8456], ["O", 0.5586, 0.665, 0.7829], ["O", 0.4266, 0.3316, 0.7798], ["Y", 0.6898, 0.6799, 0.6917], ["O", 0.8133, 0.8626, 0.7244], ["O", 0.7264, 0.9731, 0.91], ["O", 0.915, 0.2634, 0.7901], ["O", 0.987, 0.5223, 0.9604], ["O", 0.5275, 0.5236, 0.6611], ["O", 0.1823, 0.3374, 0.6597], ["O", 0.9302, 0.4595, 0.8396], ["Lu", 0.9293, 0.0972, 0.813], ["O", 0.8965, 0.9265, 0.8438], ["O", 0.2194, 0.425, 0.8966], ["O", 0.1054, 0.6432, 0.9036], ["O", 0.4976, 0.0034, 0.6618], ["O", 0.0981, 0.2804, 0.8364], ["Lu", 0.8405, 0.0187, 0.6879], ["O", 0.1511, 0.3394, 0.9599], ["Lu", 0.6279, 0.8583, 0.7489], ["Lu", 0.0175, 0.2525, 0.8802], ["Y", 0.4056, 0.5736, 0.8691], ["O", 0.2751, 0.97, 0.8909], ["O", 0.7527, 0.6188, 0.8353], ["O", 0.2882, 0.6509, 0.8369], ["Lu", 0.7947, 0.3794, 0.8763], ["O", 0.8666, 0.3685, 0.7268], ["O", 0.4914, 0.17, 0.7156], ["O", 0.0271, 0.5288, 0.6614], ["Lu", 0.6193, 0.4686, 0.9334], ["Lu", 0.7444, 0.7787, 0.8093], ["O", 0.7846, 0.5425, 0.899], ["O", 0.2152, 0.4094, 0.7812], ["Y", 0.3971, 0.5087, 0.7518], ["Y", 0.6256, 0.9808, 0.8693], ["O", 0.6727, 0.8416, 0.6621], ["Lu", 0.0226, 0.6969, 0.6824], ["Lu", 0.7175, 0.1764, 0.935], ["O", 0.352, 0.6658, 0.6566], ["O", 0.5683, 0.6347, 0.9051], ["Lu", 0.5267, 0.7792, 0.9326], ["Y", 0.2752, 0.2919, 0.9301], ["Lu", 0.0855, 0.9669, 0.869], ["Y", 0.1357, 0.5033, 0.9336], ["Y", 0.1037, 0.4645, 0.8141], ["Y", 0.5136, 0.3549, 0.6863], ["Lu", 0.2556, 0.2645, 0.8119], ["Lu", 0.1643, 0.1754, 0.6877], ["Lu", 0.8346, 0.524, 0.7483], ["O", 0.2506, 0.119, 0.8428], ["Y", 0.7571, 0.7179, 0.8782], ["O", 0.848, 0.6822, 0.6615], ["Lu", 0.9952, 0.9054, 0.7489], ["O", 0.8248, 0.1711, 0.6622], ["O", 0.8538, 0.1383, 0.9614], ["O", 0.1861, 0.0212, 0.7205], ["O", 0.7297, 0.9543, 0.7909], ["O", 0.7403, 0.4151, 0.7879], ["O", 0.6656, 0.328, 0.6616], ["O", 0.7942, 0.6321, 0.9598], ["O", 0.4204, 0.426, 0.8394], ["O", 0.6988, 0.8327, 0.9615], ["O", 0.6104, 0.1564, 0.8932], ["Lu", 0.4874, 0.8258, 0.685], ["O", 0.6567, 0.3126, 0.9572], ["O", 0.5253, 0.0009, 0.8278], ["O", 0.9349, 0.838, 0.9072], ["O", 0.0813, 0.0854, 0.7815], ["O", 0.6223, 0.3069, 0.842], ["O", 0.4529, 0.3111, 0.9051], ["O", 0.5119, 0.6871, 0.7175], ["O", 0.0782, 0.7887, 0.8467], ["O", 0.9068, 0.3227, 0.9074], ["O", 0.0004, 0.0174, 0.6617], ["Y", 0.72, 0.2211, 0.8118], ["O", 0.3342, 0.1715, 0.6617], ["Lu", 0.2095, 0.7041, 0.7465], ["Y", 0.4371, 0.1798, 0.8695], ["O", 0.0567, 0.5904, 0.7814], ["O", 0.0727, 0.1244, 0.9042], ["O", 0.2819, 0.7894, 0.7032], ["O", 0.656, 0.0009, 0.7137], ["Lu", 0.945, 0.6404, 0.816], ["Lu", 0.5897, 0.4409, 0.8134], ["Lu", 0.9672, 0.6782, 0.9315], ["O", 0.3388, 0.3255, 0.7192], ["O", 0.6722, 0.5076, 0.7192], ["O", 0.5176, 0.9898, 0.9563], ["O", 0.4574, 0.4602, 0.9595], ["O", 0.4119, 0.8059, 0.766], ["Lu", 0.2342, 0.7681, 0.8713], ["O", 0.1447, 0.8327, 0.9584], ["Y", 0.707, 0.2142, 0.6955], ["O", 0.1644, 0.8622, 0.6574], ["Y", 0.1925, 0.51, 0.682], ["Y", 0.8875, 0.9826, 0.9358], ["Y", 0.3316, 0.9865, 0.9372], ["O", 0.015, 0.7187, 0.7295], ["O", 0.2958, 0.1389, 0.9589], ["O", 0.0063, 0.1727, 0.7154], ["O", 0.4285, 0.7983, 0.892]]}, "definitions": "The barrier for holes is the channel's valence edge less the insulator's, and that for electrons is the insulator's conduction edge less the channel's. By our own rule, the glass's valence edge passes over one filled level for every 20 anions, which in oxides usually puts it 0.2 to 0.7 eV under the highest, and with nitrogen can put it further. Its conduction edge passes over up to as many empty levels that are spread over fewer than ten atoms.", "notes_on_the_results": {"caveats": ["Half or more of this design's stacks partly crystallised, so its mean barriers aren't those of a wholly amorphous insulator."]}, "run_times": ["r²SCAN and HSE06 on the channel's crystal (4 atoms): 11 s on 16 vCPUs (Intel Xeon).", "melt, quench and vibrations of the glass with PET-MAD, 6 runs (100 atoms): 1,246 to 2,812 s each on 4 vCPUs (AMD EPYC).", "r²SCAN relaxation of the glass in the DFT code, 6 runs (100 atoms): 221 to 1,727 s each on 16 vCPUs (AMD EPYC, Intel Xeon).", "levels of the glass in the DFT code, once with HSE06 and twice with dielectric-dependent PBE0, 6 runs (100 atoms): 574 to 1,264 s each on 16 vCPUs (Intel Xeon).", "melt and quench of the insulator on the channel with PET-MAD, 10 runs (277 atoms): 1,015 to 1,578 s each on 16 vCPUs (AMD EPYC).", "r²SCAN relaxation of the stack in the DFT code, 10 runs (367 atoms): 372 to 1,141 s each on 16 vCPUs (Intel Xeon)."]}